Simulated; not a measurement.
{"formula": "Ni2Zn13", "space_group": "P-1", "property": "orbital make-up of the electronic states", "method": {"name": "r²SCAN, with Löwdin's projections of the states", "program": "our DFT code", "known_error": "In our tests on 61 crystals, our DFT code and VASP agreed within 0.05 eV on a centre and 1 point on a share nine times in ten, but another choice of orbitals often changes a share by 10 to 60% of itself, and typically moves a centre by 0.1 eV, or by 0.3 for an early metal's d and 0.7 for a metal's p."}, "notes": ["Our DFT code projects the states on free atoms' orbitals, made orthogonal by Löwdin's method, and our own script averages over energy, so counts and shares are approximate.", "A shell's centre is the mean energy of the middle 80% of its filled states, over all its element's atoms, and its marks are the means around their 10% and 90% points. Its count includes its share of the bonds, so a formally empty shell has one too.", "In our tests against measurement (in arXiv:1505.05245 and arXiv:2007.11150), r²SCAN put the d states of Zn and Cd 1.6 to 3.2 eV too high.", "Energies are from the Fermi level, and states are counted down to −12 eV, or −17 for Zn 3d. A shell may have gaps between its marks, so its centre is a mean and needn't be a level. Weight in a distant band can pull a mark far out, and the centre too.", "Densities of states are of both spins, and are converged to about 5%, except beside narrow peaks and in dips. Those at the Fermi level are averaged over about 0.1 eV, so beside a steep edge they take in its tail."], "caution": "Some of these results are doubtful; see the notes after them.", "values": {"filled_shells": {"Ni 3d": {"electrons_per_atom": 9.1, "centre_eV": -1.76, "lower_mark_eV": -3.0, "upper_mark_eV": -0.9}, "Zn 3d": {"electrons_per_atom": 10.0, "centre_eV": -7.76, "lower_mark_eV": -8.5, "upper_mark_eV": -7.1}}, "states_at_the_fermi_level_per_eV_per_atom": 0.26, "mean_states_per_eV_per_atom_in_ranges_from_the_fermi_level": {"−1.5 to 0 eV": 0.5, "−0.3 to 0 eV": 0.28, "0 to 0.3 eV": 0.25, "0 to 1.5 eV": 0.22}, "shares_at_the_fermi_level_percent": {"Ni 3d": 20, "Zn 3d": 2, "the rest": 78}, "states_at_the_fermi_level_per_eV_per_atom_of_its_element": {"Ni 3d": 0.4, "Zn 3d": 0.006}}, "structure": {"cell": {"a": 4.578, "b": 6.761, "c": 7.106, "alpha": 105.02, "beta": 103.11, "gamma": 91.66}, "sites": [["Ni", "2i", 0.0817, 0.3639, 0.2527], ["Zn", "1a", 0, 0, 0], ["Zn", "2i", 0.1511, 0.7301, 0.485], ["Zn", "2i", 0.1791, 0.6543, 0.1058], ["Zn", "2i", 0.2529, 0.1152, 0.7489], ["Zn", "2i", 0.2967, 0.0686, 0.3768], ["Zn", "2i", 0.383, 0.4455, 0.6369], ["Zn", "2i", 0.4632, 0.7916, 0.8797]], "relaxed_in": "r²SCAN", "starting_structure": "a calculated one from the Alexandria database"}, "ground_state": {"method": "r²SCAN", "program": "our DFT code", "energy_above_hull_meV_per_atom": 64, "magnetic_order": "none"}, "notes_on_the_results": {"notes": ["Within 1.5 eV of the Fermi level the density of states, per eV and atom and averaged over about 0.1 eV, is highest (1.13) at the lower end of that range. Within 1.5 eV of the Fermi level it is lowest (0.19) at +1.30 eV.", "The rest of the states lies in shells that aren't named, such as most elements' outer s, or in no orbital, as between the atoms. At the Fermi level it is so large that the named shells are a poor description. Most metals' empty p shells aren't projected on, so their neighbours' counts and shares take in part of that weight."]}, "run_times": {"this_property": ["Our DFT code, r²SCAN single point with density of states (15 atoms, 288 k-points, 1,500-point k-mesh for the density of states): 93 s on 16 vCPUs (AMD EPYC)."]}}